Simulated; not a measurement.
{"formula": "CaSn(OH)2Br2", "space_group": "P3m1", "property": "relaxed structure and formation energy", "method": {"name": "r²SCAN", "program": "dft", "known_error": "On oxides and halides in our tests, it missed measured formation enthalpies by 0.07 eV per atom and volumes by 1% on average. Its competing phases and elements may have used any of our builds. Put on one zero, their energies agreed within 0.13 meV per atom in nine of ten, but about one magnetic run in fifty ended in another state."}, "notes": ["A learned potential took the relaxation's first steps, and DFT finished it. No distortion of lower symmetry was looked for, except any that an order of spins or orbitals brings, so the crystal may be unstable against one.", "The values with spin–orbit coupling rest on a further run, with no atom moved. All the others leave it out.", "The hull is built from a list of measured and predicted phases of these elements, in the same method. Most of those were relaxed by a learned potential and then loosely by DFT, which in a few left the potential's cell as it was.", "The formation energy leaves out zero-point energy, which matters with so much hydrogen.", "A label such as O1 counts that element's sites, in the structure's order.", "Our list of phases has no other structure of this formula, so none was compared.", "The gap in r²SCAN is typically 20 to 30% too narrow, by our tests."], "structure": {"cell": {"a": 4.006, "c": 10.525}, "sites": [["Ca", "1a", 0, 0, 0], ["Sn", "1b", "1/3", "2/3", 0.4999], ["O", "1c", "2/3", "1/3", 0.0544], ["O", "1c", "2/3", "1/3", 0.5682], ["H", "1c", "2/3", "1/3", 0.1464], ["H", "1c", "2/3", "1/3", 0.6605], ["Br", "1a", 0, 0, 0.2985], ["Br", "1b", "1/3", "2/3", 0.8128]], "relaxed_in": "r²SCAN", "before_relaxation": {"source": "a calculated one from the Open Quantum Materials Database", "space_group": "P3m1", "cell": {"a": 3.986, "c": 10.544}, "sites": [["Ca", "1a", 0, 0, 0], ["Sn", "1b", "1/3", "2/3", 0.4956], ["O", "1c", "2/3", "1/3", 0.0575], ["O", "1c", "2/3", "1/3", 0.5672], ["H", "1c", "2/3", "1/3", 0.1506], ["H", "1c", "2/3", "1/3", 0.6605], ["Br", "1a", 0, 0, 0.2961], ["Br", "1b", "1/3", "2/3", 0.8133]]}}, "values": {"formation_energy_eV_per_atom": -1.558, "energy_above_hull_meV_per_atom": 68, "cohesive_energy_eV_per_atom": 3.85, "band_gap_eV": 2.69, "gap_is_direct": false, "least_direct_gap_eV": 3.61, "density_g_per_cm3": 4.0, "volume_Å3_per_atom": 18.29, "magnetic_order": "none", "formation_energy_with_spin_orbit_eV_per_atom": -1.552, "band_gap_with_spin_orbit_eV": 2.61, "least_direct_gap_with_spin_orbit_eV": 3.44, "dimensions_of_bonding": 3, "is_polar": true, "nearest_neighbours_Å": {"O–H": 0.97, "Ca–O": 2.38, "Sn–O": 2.42, "H–Br": 2.81}, "neighbours": {"Ca": "3 O at 2.38 Å and 4 Br (3 at 3.04 and 1 at 3.14 Å)", "Sn": "3 O at 2.42 Å and 4 Br (3 at 3.14 and 1 at 3.29 Å)", "O1": "1 H at 0.97 Å and 3 Ca at 2.38 Å", "O2": "1 H at 0.97 Å and 3 Sn at 2.42 Å", "H1 and H2": "1 O at 0.97 Å, facing 3 Br at 2.81 Å (O–H···Br 125°)", "Br1": "3 H at 2.81 Å (bonded to other atoms), 3 Sn at 3.14 Å and 1 Ca at 3.14 Å", "Br2": "3 H at 2.81 Å (bonded to other atoms), 3 Ca at 3.04 Å and 1 Sn at 3.29 Å"}, "lowest_mixture_of_other_formulas": [{"formula": "Ca(OH)Br", "space_group": "P6_3mc", "share_of_atoms": 0.429, "formation_energy_eV_per_atom": -2.185, "structure_is_from": "OQMD"}, {"formula": "CaBr2·4H2O", "space_group": "P-1", "share_of_atoms": 0.268, "formation_energy_eV_per_atom": -1.326, "structure_is_by_analogy": true}, {"formula": "SnBr2", "space_group": "Pnma", "share_of_atoms": 0.161, "formation_energy_eV_per_atom": -0.831, "structure_is_from": "the Materials Project"}, {"formula": "SnO2", "space_group": "P4_2/mnm", "share_of_atoms": 0.107, "formation_energy_eV_per_atom": -1.869, "structure_is_from": "the Materials Project"}, {"formula": "Sn", "share_of_atoms": 0.036}], "energy_above_that_mixture_meV_per_atom": 68}, "notes_on_the_results": {"notes": ["Through its 3 O and 4 Br, Ca shares edges with 6 Ca, and corners with 6 Sn. Through its 3 O and 4 Br, Sn shares edges with 6 Sn, and corners with 6 Ca.", "The formation energy is relative to fcc Ca, grey Sn, O₂ molecules, H₂ molecules and solid Br₂.", "No moments survive from a start with parallel spins.", "The band gap is indirect, from H to A. The least direct gap lies at a point near k = (0.33, 0, 0.25). Here k is in the reciprocal axes of the conventional cell."]}, "run_times": {"relaxation_and_ground_state": ["The learned potential PET-MAD, first guess at the structure, which DFT may not use (8 atoms): 9 s on 4 vCPUs (AMD EPYC).", "r²SCAN single point, 2 runs (8 atoms): 6 s (50 k-points) and 12 s (72 k-points, spin-polarised) on 4 vCPUs (Intel Xeon).", "r²SCAN relaxation, 2 runs (8 atoms): 13 s (243 k-points, 2 steps) and 21 s (72 k-points, 8 steps) on 4 vCPUs (Intel Xeon).", "r²SCAN single point with band energies, 2 runs (8 atoms, 72 k-points): 14 s (bands at 59 k-points) and 14 s (bands at 31 k-points) on 4 vCPUs (Intel Xeon).", "r²SCAN+SOC single point with band energies (8 atoms, 50 k-points, bands at 11 k-points): 16 s on 4 vCPUs (Intel Xeon).", "Together these used 7.0 vCPU-minutes."]}}